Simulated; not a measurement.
{"material": "amorphous Si₄₇Hf₃₂Y₂₁ oxide", "nominal_atomic_percent": {"Hf": 11.05, "O": 65.46, "Si": 16.23, "Y": 7.25}, "how_its_cells_were_made": "The learned potential PET-MAD-S 1.6 cooled 6 melts of about 100 atoms (starting temperature 4300 to 4500 K) at 94 to 99 K/ps, with its pressure corrected to DFT's, to 45% of their starting temperature, and then to 300 K in a few ps. VASP, in r²SCAN+rVV10 without spin, then relaxed each glass's atoms and volume at 0 K. Springs kept the hot anions from pairing. So fast a quench leaves more disorder than a real glass has, and the composition may really crystallise or unmix.", "cells": 6, "density": {"method": "The volume that VASP's r²SCAN+rVV10 gave after the learned potential's quench.", "known_error": "It was 4% from the measured density (root mean square) in 45 oxide glasses and dense films.", "g_per_cm3": 5.19}, "thermal_conductivity": {"method": "Calculated by the harmonic theory of Allen and Feldman, in r²SCAN+rVV10 without spin, by our plane-wave PAW DFT code. That relaxed each cell's atoms again at its volume, to 0.003 eV/Å, and found its force constants by perturbation theory, at 500 eV and Γ. They were interpolated to 4×4×4 wavevectors, with the long-ranged forces of the Born charges. A mode's diffusivity sums its couplings to the others by the heat flux, and we gave that sum's delta function a Gaussian's standard deviation of 1.2 to 1.3 meV, which is four spacings of the lower half of the modes. The modes have Bose–Einstein statistics, and the structure is frozen at every temperature. Anharmonicity, the long free paths of sound waves, any electrons' heat and a film's interfaces are left out.", "known_error": "It usually reads low, and it failed its check on films. For about 55 bulk oxide glasses at room temperature, it gave a median 0.8 of the measured value, and 0.65 to 1.1 for eight in ten. About a quarter of those were measured as diffusivities, which we multiplied by our own heat capacities. For 19 oxide and nitride films the median was 0.8 too, but that range was 0.5 to 1.6, and it predicted the changes between one laboratory's films no better than assuming none. In–Zn and In–Ga–Zn oxides read 0.45 to 0.75, and no oxide of Hf or Zr could be checked. Other temperatures are nearly unchecked, and the cold values can be much lower still, as Si₃N₄'s was at 100 K.", "numerical_tests": "In tests on three to fourteen oxide cells each, other k-points, a higher cutoff or HSE06 moved the value at 300 K by under 2%. Twice the atoms moved Al₂O₃'s by 2%, and SiO₂'s by −1 ± 8%. VASP's force constants, with our own sum, agreed within 3% in two cells.", "cautions": ["Some of these results are doubtful; see the notes after them."], "at_300_k_w_per_m_k": 0.665, "its_standard_error_over_the_cells": 0.009, "by_cell_at_300_k_w_per_m_k": {"1": 0.652, "2": 0.68, "3": 0.651, "4": 0.662, "5": 0.643, "6": 0.703}, "thermal_diffusivity_at_300_k_mm2_per_s": 0.311, "by_temperature_w_per_m_k": {"100 K": 0.354, "150 K": 0.475, "200 K": 0.559, "250 K": 0.62, "300 K": 0.665, "400 K": 0.726, "500 K": 0.763, "600 K": 0.786}, "notes_on_the_results": {"cautions": ["In cell 3, some interpolated modes away from Γ are imaginary, and are left out."]}}, "minimum_thermal_conductivity": {"method": "Cahill and Pohl's formula, for comparison, with the speeds of sound from Voigt's averages of VASP's r²SCAN+rVV10 elastic constants. For those a learned potential proposed how the ions follow a strain.", "known_error": "For about 75 oxides and nitrides, the value at 300 K was a median 1.0 times the measured one, and 0.7 to 1.6 for eight in ten. Such cells' Young's moduli average about a fifth under the measured ones, so the speeds are probably a tenth low.", "longitudinal_and_transverse_speeds_km_per_s": [4.82, 2.62], "at_300_k_w_per_m_k": 0.91, "at_high_temperature_w_per_m_k": 1.0}, "thermodynamics": {"method": "Our harmonic sums over the same r²SCAN+rVV10 modes of our DFT code, at constant volume.", "known_error": "They weren't checked against measurements. They leave out anharmonicity, expansion, the glass transition and the configurational entropy.", "heat_capacity_j_per_g_k": {"100 K": 0.167, "150 K": 0.252, "200 K": 0.319, "250 K": 0.372, "300 K": 0.413, "400 K": 0.472, "500 K": 0.51, "600 K": 0.534}, "vibrational_entropy_at_300_k_j_per_k_and_mole_of_atoms": 17.7, "zero_point_energy_mev_per_atom": 83.8}, "vibrations": {"method": "Our sums over the same harmonic r²SCAN+rVV10 modes and Allen–Feldman diffusivities of our DFT code, with the cells pooled. A participation ratio is 1 where all atoms share a mode's energy equally.", "known_error": "They weren't checked against measurements. In four cells of various glasses, VASP's wavenumbers agreed within about 5 cm⁻¹ (root mean square). So small a cell describes the lowest band poorly, and overstates a localised mode's participation ratio.", "columns": ["per cent of the modes", "their mean diffusivity in mm²/s", "per cent of the conductivity at 300 K", "their mean participation ratio at Γ", "per cent of the infrared intensity at Γ, by the Born charges of every cell"], "by_wavenumber_per_cm": {"0 to 100": [8.2, 0.604, 23.1, 0.21, 0.6], "100 to 200": [16.1, 0.384, 27.9, 0.32, 4.1], "200 to 300": [14.8, 0.283, 17.6, 0.39, 7.8], "300 to 400": [13.1, 0.244, 12.0, 0.36, 10.8], "400 to 500": [11.8, 0.229, 8.8, 0.33, 11.9], "500 to 600": [9.4, 0.199, 5.1, 0.28, 9.6], "600 to 700": [4.9, 0.18, 2.0, 0.17, 6.8], "700 to 800": [4.3, 0.116, 0.9, 0.15, 6.2], "800 to 900": [4.0, 0.094, 0.5, 0.09, 8.8], "900 to 1000": [6.6, 0.151, 1.0, 0.13, 16.1], "1000 to 1100": [4.8, 0.218, 0.8, 0.14, 13.0], "1100 to 1200": [1.9, 0.175, 0.2, 0.06, 4.2], "1200 to 1300": [0.1, 0.027, 0.0, 0.02, 0.2]}}, "dielectric_response": {"method": "Perturbation theory in r²SCAN+rVV10 by our DFT code, on a shifted 2×2×2 mesh, with the ions' part from the harmonic modes at Γ. One soft mode can dominate that part in a cell, so these are medians over every cell.", "known_error": "These weren't themselves checked against measurements. In 356 oxide cells both constants were a median 2% above those of a method in VASP, whose static constant erred by about 25% against measured oxides. That one was 1.6 to 1.8 times too high for five of nine films with much La or Zr, and only 0.4 to 0.6 of the four highest measured constants, those of Nb₂O₅, SrTa₂O₆, LaLuO₃ and a bismuth borate.", "electronic_dielectric_constant": 3.23, "static_dielectric_constant": 11.3, "mean_born_charges_e": {"Hf": 4.64, "O": -2.04, "Si": 3.37, "Y": 3.76}}, "run_times": ["r²SCAN+rVV10 relaxation, perturbation theory with a field and Allen–Feldman sums in our DFT code, 6 runs (96 to 104 atoms): 515 to 652 s each on 16 vCPUs (AMD EPYC)."]}